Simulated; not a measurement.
{"formula": "Bi2Co2O7", "space_group": "Fd-3m", "property": "orbital make-up of the electronic states", "method": {"name": "r²SCAN+U (U = 2.3 eV on Co), with Löwdin's projections of the states", "program": "our DFT code", "known_error": "In our tests on eleven compounds of Cr to Ni, VASP's U, which acts on other orbitals than our DFT code's, gave the d states 1 to 9 points more of the valence edge, in one made the lowest empty state another band's, and moved the d states' centre up by up to 0.4 eV and the anion's p down by up to 0.6 in the five where those were compared, while another choice of orbitals often changes a share by 10 to 60% of itself."}, "notes": ["Our DFT code projects the states on free atoms' orbitals, made orthogonal by Löwdin's method, and our own script averages over energy, so counts and shares are approximate.", "A shell's centre is the mean energy of the middle 80% of its filled states, over all its element's atoms, and its marks are the means around their 10% and 90% points. Its count includes its share of the bonds, so a formally empty shell has one too.", "What a shell has below the lowest energy that is counted, as in the 2s bands of N, O and F, is left out, so its count can be short.", "Energies are from the Fermi level, and states are counted down to −12 eV, or −17 for Bi 6s. A shell may have gaps between its marks, so its centre is a mean and needn't be a level. Weight in a distant band can pull a mark far out, and the centre too.", "The U lowers the filled states of the shell that it acts on and raises the empty ones, so these figures depend on its size.", "Densities of states are of both spins, and are converged to about 5%, except beside narrow peaks and in dips. Those at the Fermi level are averaged over about 0.1 eV, so beside a steep edge they take in its tail.", "The rest of the states lies in shells that aren't named, such as most elements' outer s, or in no orbital, as between the atoms. Most metals' empty p shells aren't projected on, so their neighbours' counts and shares take in part of that weight.", "These states are calculated without spin–orbit coupling, which would split Bi 6p.", "The remaining notes are on the crystal's structure and ground state.", "r²SCAN+U can choose the wrong magnetic order, or give one to a crystal that really has none."], "caution": "The crystal's structure or ground state is in some doubt; see the notes after the results.", "structure": {"origin_choice": 2, "cell": {"a": 9.952}, "sites": [["Bi", "16c", 0, 0, 0], ["Co", "16d", 0.5, 0.5, 0.5], ["O", "8a", 0.125, 0.125, 0.125], ["O", "48f", 0.4239, 0.125, 0.125]], "relaxed_in": "r²SCAN+U (U = 2.3 eV on Co)", "starting_structure": "a guess, made by putting other elements into another crystal's structure, and relaxing or resizing it with learned potentials"}, "values": {"filled_shells": {"Bi 6s": {"electrons_per_atom": 1.7, "centre_eV": -8.78, "lower_mark_eV": -10.9, "upper_mark_eV": -1.0}, "Bi 6p": {"electrons_per_atom": 1.2, "centre_eV": -4.73, "lower_mark_eV": -6.9, "upper_mark_eV": -1.5}, "Co 3d": {"electrons_per_atom": 7.1, "centre_eV": -2.7, "lower_mark_eV": -5.2, "upper_mark_eV": -1.0}, "O 2p": {"electrons_per_atom": 4.9, "centre_eV": -3.5, "lower_mark_eV": -6.5, "upper_mark_eV": -1.1}}, "states_at_the_fermi_level_per_eV_per_atom": null, "mean_states_per_eV_per_atom_in_ranges_from_the_fermi_level": {"−1.5 to 0 eV": 0.58, "−0.3 to 0 eV": 0.57, "0 to 0.3 eV": 0.061, "0 to 1.5 eV": 0.12}, "shares_at_the_fermi_level_percent": {"O 2p": 60, "Co 3d": 20, "Bi 6s": 18, "the rest": 2}, "states_at_the_fermi_level_per_eV_per_atom_of_its_element": null}, "ground_state": {"method": "r²SCAN+U", "program": "our DFT code", "energy_above_hull_meV_per_atom": 154, "magnetic_order": "ferromagnetic"}, "notes_on_the_results": {"notes": ["No value is given for the states at the Fermi level, since the states vary too steeply with energy there for an average to describe them.", "Within 1.5 eV of the Fermi level the density of states, per eV and atom and averaged over about 0.1 eV, is highest (1.48) at the lower end of that range. Within 1.5 eV of the Fermi level it is lowest (0.000) at +1.25 eV.", "The remaining notes are on the crystal's structure and ground state.", "The crystal comes out as a metal with its U, which suits insulators: a U favours moments, and an order of charges or orbitals that would open a gap can be missed."]}, "run_times": {"this_property": ["Our DFT code, r²SCAN+U single point with density of states (22 atoms, 6×6×6 k-mesh, 12×12×12 k-mesh for the density of states, spin-polarised): 41 s on 16 vCPUs (AMD EPYC)."]}}